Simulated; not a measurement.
{"what": "One Xe atom of 6.8 eV hits bare Pt(111), at 45° from the normal, as an ion from a plasma would", "aimed_at": "point 10 of an evenly scattered sequence, travelling at 179° from the x axis", "series": "Other records change one of the energy, the projectile, the angle, the aim and the surface.", "method": "Born–Oppenheimer dynamics on r²SCAN forces from plane-wave PAW DFT in VASP, at a cutoff of 400 eV, with the PAW files Pt and Xe_GW, the Γ point, Gaussian smearing of 0.2 eV and no dipole correction. Our script moved the atoms by velocity Verlet, with a varying time step. The slab was relaxed in r²SCAN, to forces of 0.02 eV/Å, and starts at rest, with no thermal or zero-point motion. The Xe arrives as a neutral atom with 6.8 eV far from the surface, and stands for an ion that has been neutralised on its way in. The atoms at the slab's back are on weak springs, with friction and a mass of at least 16 daltons, so that they take up the shock as a deep solid would. Atoms over 5.5 Å to the side of the first contact have a weaker friction, which takes up what would have spread sideways, unless the projectile has touched them or they're off their sites. Spin-polarised states are tried as atoms come loose, but only for H and for those with two or more unpaired electrons when free, and not always for fast ones, which can be taken out from 1 Å beyond a bond's length. If a trial's state is lower, and the atom or group that gains the moment is loose, that gets the difference back as motion, having been pulled back by too high a state. Otherwise the difference is lost. Whatever comes clear of the slab is taken out of the cell, and its energy is corrected for the rest of its way by calculating it and the slab apart. The run ends 60 fs after the last atom had 1 eV or was on its way out, or at a limit of time or steps. It goes on for up to 510 fs after the hardest collision while a halogen, or a projectile heavier than He, is driven in and most of the energy is potential, since it may then rebound. If a bond has changed, an atom other than H is over 2 Å from its place, or the slab has gained or lost an atom, it's then relaxed with its back held, which is a sudden quench.", "surface": "The slab was cut from the bulk crystal, with 5 atomic layers. The lowest 2 are held at the bulk's places. For this impact it was repeated sideways, to 2.33 times the area. The cell is Pt₁₄₀, over 187 Å², and 9.0 Å thick. Here only 28 atoms count as its back, and the rest are free.", "known_errors": "This is one trajectory, and no yield or mean. The first collision changes smoothly with the aim and the energy, but what leaves and what damage stays can change wholly with a shift of a few tenths of an Å, as a real surface's vibrations would bring. The surface is undamaged, where one under a plasma is soon disordered. The electrons stay in their ground state, so an ion's neutralisation energy and any heating of the electrons are left out. The usual cells' sizes and frictions were tested with the learned potential NEP89 and a ZBL repulsion, on 780 impacts of Ar at 25 to 75 eV on 13 surfaces, against cells of about 800 to 1,500 atoms, which for the amorphous ones were wider but no deeper. The projectile's fate was the same in 97%, and the energy that it kept differed by a mean 0.4% of the impact's. Where either cell lost an atom off its top, both lost as many in about 70%. The counts of broken bonds differed by 28% of their mean. In r²SCAN this method passed our check against measured scattering and trapping of noble gases on Pt and W, which doesn't test damage or sputtering. For Xe of 4 to 14 eV on Pt(111), the 89 of 96 trajectories that left at the measured angles lost a mean 47% of their energy, against 53% measured at 800 K (Rettner, Barker and Bethune, Phys. Rev. Lett. 67, 2183 (1991), read off a later replot). Their mean error was 11% of the loss, and 34% of its larger changes, of which 94% had the right sign. That met the mark that we had set beforehand. Of He atoms of 8, 15 and 25 eV on W(100), in a narrower cell of 64 atoms with the c(2×2) reconstruction, 0 of 32, 4 of 32, 9 of 32 weren't reflected, which a thin slab and a short run overstate, against 1%, 6%, 20% measured (van Gorkum and Kornelsen, Radiat. Eff. 52, 25 (1980)). That met the mark that we had set beforehand.", "depths": "Depths count down from the host's top, which is the highest atom of its own elements in the slab at rest, outside any loose molecule, and are negative above that. Bonds are judged by distance.", "first_atoms_near_the_line_of_flight_in_r²SCAN": [{"atom": "Pt", "depth_Å": 0.0, "off_the_line_by_Å": 1.3, "bonded_to": "9 Pt", "its_shortest_bond_Å": 2.77, "Bader_charge_e": -0.05}, {"atom": "Pt", "depth_Å": 0.0, "off_the_line_by_Å": 0.93, "bonded_to": "9 Pt", "its_shortest_bond_Å": 2.77, "Bader_charge_e": -0.05}, {"atom": "Pt", "depth_Å": 2.33, "off_the_line_by_Å": 0.91, "bonded_to": "12 Pt", "its_shortest_bond_Å": 2.77, "Bader_charge_e": 0.04}, {"atom": "Pt", "depth_Å": 2.33, "off_the_line_by_Å": 1.94, "bonded_to": "12 Pt", "its_shortest_bond_Å": 2.77, "Bader_charge_e": 0.04}], "outcome_in_r²SCAN": "The Xe is reflected, and keeps 3.58 eV (52.6% of its energy). Nothing else leaves within 428 fs. No bond is left broken or new.", "the_trajectory_in_r²SCAN": {"fs": 428, "steps": 84, "the_projectile's_greatest_depth_Å": -1.81, "its_closest_approaches_Å": {"Pt": 2.2}, "what_came_clear": [{"what": "Xe", "through": "the top", "clear_after_fs": 368, "kinetic_energy_far_away_eV": 3.58, "degrees_from_the_normal": 54, "turned_by_degrees": 82, "cost_of_the_rest_of_its_way_when_taken_out_eV": 0.04}], "greatest_kinetic_energy_of_one_of_the_slab's_atoms_eV": {"Pt": {"in_the_trajectory": 1.48, "from_a_head-on_collision_of_two_free_atoms": 6.54}}, "where_the_energy_is_at_the_end_eV": {"the_motion_of_all_that_left": 3.57, "the_motion_of_all_that_stayed": 1.02, "potential_energy": 1.27, "taken_up_by_friction": 0.91, "lost_by_the_total's_error": 0.02}, "some_steps": {"columns": ["fs", "the projectile's depth, Å", "its kinetic energy, eV", "its nearest atom, Å", "the slab's kinetic energy, eV", "the potential energy, eV"], "rows": [[1.3, -4.38, 6.85, "Pt 4.45", 0.0, -0.06], [24.0, -3.87, 6.89, "Pt 3.89", 0.0, -0.1], [44.4, -3.4, 6.91, "Pt 3.44", 0.0, -0.13], [64.9, -2.94, 6.82, "Pt 3.06", 0.0, -0.04], [85.6, -2.49, 6.38, "Pt 2.80", 0.01, 0.39], [107.5, -2.06, 5.18, "Pt 2.40", 0.1, 1.5], [128.1, -1.82, 3.04, "Pt 2.20", 0.88, 2.87], [134.1, -1.81, 2.82, "Pt 2.24", 1.31, 2.66], [193.7, -2.28, 3.46, "Pt 2.84", 1.41, 1.9], [250.0, -3.05, 3.73, "Pt 3.27", 1.04, 1.92], [305.7, -3.83, 3.67, "Pt 4.08", 1.14, 1.7], [361.9, -4.6, 3.61, "Pt 4.71", 1.68, 0.95], [403.5, null, null, null, 1.43, 1.01]]}}, "the_hardest_collision": {"about": "The step with the greatest force on the projectile, before anything had left. Its potential energy counts from the slab at rest and the projectile far away, and is a single point in each method on r²SCAN's structures. ", "fs": 128.1, "depth_Å": -1.82, "nearest_atom": "Pt", "distance_Å": 2.2, "r²SCAN_force_eV_per_Å": 10.1, "the_projectile's_kinetic_energy_eV": 3.04, "potential_energy_eV": {"r²SCAN": 2.87, "r²SCAN+rVV10": 2.54, "PBEsol": 2.27, "RPBE": 3.72}, "the_methods'_spread": "1.45 eV, which is 21% of the impact's energy"}, "starting_structure": {"about": "36 atoms at and beneath the first contact, relaxed in r²SCAN. All places are in Cartesian Å, with x and y from the aim, and z from the host's top. The line of flight crosses x = y = 0 at z = 2.00.", "cell": [[14.422, 2.776, 0.0], [-9.615, 11.102, 0.0], [0.0, 0.0, 23.0]], "atoms": ["Pt -0.69 0.93 0.00", "Pt -0.70 -1.84 0.00", "Pt 4.11 0.93 0.00", "Pt 1.71 -3.23 0.00", "Pt -3.10 -0.45 0.00", "Pt 4.11 3.71 0.00", "Pt -3.10 2.32 0.00", "Pt 1.71 5.10 0.00", "Pt 6.51 -0.46 0.00", "Pt 4.11 -4.62 0.00", "Pt 1.71 -0.45 0.00", "Pt 1.71 2.32 0.00", "Pt 4.11 -1.84 0.00", "Pt -0.70 3.71 0.00", "Pt -0.70 -4.62 0.00", "Pt -3.10 -3.23 0.00", "Pt 0.91 0.94 -2.33", "Pt 0.91 -1.84 -2.33", "Pt 3.31 -0.45 -2.33", "Pt -1.50 -0.45 -2.33", "Pt 3.31 2.32 -2.33", "Pt -1.50 2.32 -2.33", "Pt 0.91 3.71 -2.33", "Pt 3.31 -3.23 -2.33", "Pt -1.49 -3.23 -2.33", "Pt 0.91 -4.62 -2.33", "Pt 5.72 0.94 -2.33", "Pt 5.72 -1.84 -2.33", "Pt -3.90 0.93 -2.33", "Pt -3.90 -1.84 -2.33", "Pt 0.11 -0.45 -4.62", "Pt 2.51 0.94 -4.62", "Pt 2.51 -1.84 -4.62", "Pt 0.11 2.33 -4.62", "Pt 0.11 -3.23 -4.62", "Pt -2.30 0.94 -4.62"]}, "run_times": ["r²SCAN relaxation in VASP (140 atoms): 4,048 s on 32 vCPUs (AMD EPYC).", "single points of a free atom or molecule in VASP, in several spin states (r²SCAN) (1 atoms): 139 s on 16 vCPUs (AMD EPYC).", "a leg of a r²SCAN trajectory in VASP (141 atoms): 12,093 s on 32 vCPUs (AMD EPYC).", "single points in VASP (r²SCAN, r²SCAN+rVV10, PBEsol, RPBE), 2 runs (140 to 141 atoms): 1,139 to 1,207 s each on 32 vCPUs (AMD EPYC, Intel Xeon).", "single points of a free atom or molecule in VASP, in several spin states (r²SCAN, r²SCAN+rVV10, PBEsol, RPBE) (1 atoms): 111 s on 16 vCPUs (AMD EPYC).", "r²SCAN single point in VASP, with Bader's charges by critic2 (140 atoms): 1,088 s on 32 vCPUs (Intel Xeon)."]}